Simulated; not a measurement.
{"formula": "Nd2Te3", "space_group": "Pnma", "property": "the gap and the moments in a hybrid functional", "method": {"name": "a hybrid functional, starting from the crystal as relaxed in r²SCAN+rVV10", "program": "dft", "settings": {"hybrid": "r2SCANh"}, "run_in": "r²SCANh", "as_run": ["The DFT code calculated the crystal as relaxed in r²SCAN+rVV10, with no atom moved, in r²SCANh, which has 10% exact exchange at every range, with the rest of exchange and correlation from r²SCAN."], "in_general": "Bands and any moments are made self-consistent in the hybrid from the ground state's magnetic order, with atoms held and without spin–orbit coupling. The less a crystal screens, the more exact exchange it needs. In our tests against 125 nonmagnetic solids' measured gaps, HSE06 was mostly nearer where PBE0 gave under 5 eV, which averaged 0.5 too wide. PBE0 was nearer above. Beyond 6.5 eV both fell short. The DFT code gives the levels and the moments, and our own scripts find the band edges among them.", "caveats": ["The 4f electrons of Nd are held in the core, so these bands lack their levels, some of which may really lie inside a gap.", "Spin–orbit coupling, which is left out, may narrow or close this gap. In our tests on 257 tellurides, pooled over methods from PBE and r²SCAN to hybrids and G₀W₀, it took 0.2 eV off the gap in the median, and up to 0.6.", "Our PAW files hold the 4f electrons of Nd in the core, as those of a trivalent ion, so its 4f moments and levels are left out unless a method treats that shell by name."]}, "notes": ["The DFT code calculated the crystal as relaxed in r²SCAN+rVV10, with no atom moved, in r²SCANh, which has 10% exact exchange at every range, with the rest of exchange and correlation from r²SCAN.", "The 4f electrons of Nd are held in the core, so these bands lack their levels, some of which may really lie inside a gap."], "values": {"band_gap_by_r²SCANh_in_eV": 0.54}, "structure": {"cell": {"a": 12.294, "b": 4.411, "c": 11.982}, "sites": [["Nd", "4c", 0.0166, 0.25, 0.1874], ["Nd", "4c", 0.1961, 0.25, 0.4985], ["Te", "4c", 0.1193, 0.25, 0.9428], ["Te", "4c", 0.2748, 0.25, 0.1982], ["Te", "4c", 0.4569, 0.25, 0.8764]], "relaxed_in": "r²SCAN+rVV10", "starting_structure": "a measured one from the Crystallography Open Database"}, "notes_on_the_results": {"notes": ["Band gap (r²SCANh): 0.54 eV, direct, at Γ. Spin–orbit coupling, which is left out, may narrow or close this gap. In our tests on 257 tellurides, pooled over methods from PBE and r²SCAN to hybrids and G₀W₀, it took 0.2 eV off the gap in the median, and up to 0.6. r²SCAN+rVV10's own gap is 0.14 eV, and direct."]}, "run_times": {"this_calculation": ["r²SCANh single point (20 atoms, 20 k-points): 3.1 min on 32 vCPUs (AMD EPYC).", "r²SCANh single point with band energies, 2 runs (20 atoms, 20 k-points): 6.0 min (bands at 2 k-points) and 7.2 min (bands at 5 k-points) on 32 vCPUs (AMD EPYC).", "Together these used 8.8 vCPU-hours."]}}